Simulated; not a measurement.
{"formula": "BaMn2Sn2", "space_group": "I4/mmm", "property": "relaxed structure and formation energy", "method": {"name": "r²SCAN", "program": "dft", "known_error": "On magnetic metals in our tests, it missed measured formation enthalpies by 0.08 eV per atom and volumes by 2% on average. Its competing phases and elements may have used one too. Put on one zero, their energies agreed within 0.13 meV per atom in nine of ten, but about one magnetic run in fifty ended in another state."}, "notes": ["A learned potential took the relaxation's first steps, and DFT finished it. No distortion of lower symmetry was looked for, except any that an order of spins or orbitals brings, so the crystal may be unstable against one.", "The values with spin–orbit coupling rest on a further run, with no atom moved and the spins started along c. All the others leave it out.", "The hull is built from a list of measured and predicted phases of these elements, in the same method. Most of those were relaxed by a learned potential and then loosely by DFT, which in a few left the potential's cell as it was.", "In our tests the cohesive energies of 22 transition metals missed by 0.4 eV per atom on average, and a compound carries its elements' errors in proportion.", "Our list of phases has no other structure of this formula, so none was compared.", "r²SCAN puts grey tin, the reference for Sn, about 0.1 eV per atom too far below white tin, the metal (against the real difference in Mehl et al., arXiv:2010.07168). So a metal's formation energy can be about 0.1 eV too high for each Sn atom, as our fit to measured intermetallics also finds, with a wide scatter. That changes its energy above the hull only where elemental Sn is a competing phase.", "r²SCAN can give a metal moments that are too large, or that the real one lacks, and can choose the wrong order.", "r²SCAN's large moments on Mn made several metals' volumes over 5% too large in our tests."], "caution": "Some of these results are doubtful; see the notes after them.", "structure": {"cell": {"a": 4.752, "c": 11.771}, "sites": [["Ba", "2a", 0, 0, 0], ["Mn", "4d", 0, 0.5, 0.25], ["Sn", "4e", 0, 0, 0.3735]], "relaxed_in": "r²SCAN", "before_relaxation": {"source": "a calculated one from the Materials Project", "space_group": "I4/mmm", "cell": {"a": 4.724, "c": 11.989}, "sites": [["Ba", "2a", 0, 0, 0], ["Mn", "4d", 0, 0.5, 0.25], ["Sn", "4e", 0, 0, 0.3675]]}}, "values": {"formation_energy_eV_per_atom": -0.436, "energy_above_hull_meV_per_atom": 0, "cohesive_energy_eV_per_atom": 3.44, "band_gap_eV": 0.0, "states_at_fermi_level_per_eV_per_atom": 0.14, "unenhanced_sommerfeld_coefficient_mJ_per_K2_per_mol_of_atoms": 0.33, "density_g_per_cm3": 6.05, "volume_Å3_per_atom": 26.58, "magnetic_order": "antiferromagnetic", "kind_of_order_is_decided_in_this_method": true, "net_moment_μB_per_formula_unit": 0.0, "formation_energy_with_spin_orbit_eV_per_atom": -0.438, "band_gap_with_spin_orbit_eV": 0.0, "states_at_fermi_level_with_spin_orbit_per_eV_per_atom": 0.14, "dimensions_of_bonding": 3, "is_polar": false, "nearest_neighbours_Å": {"Mn–Sn": 2.79, "Ba–Sn": 3.68}, "neighbours": {"Ba": "8 Sn at 3.68 Å and 8 Mn at 3.78 Å [2 more Sn at 4.40 Å]", "Mn": "4 Sn at 2.79 Å, 4 Mn at 3.36 Å and 4 Ba at 3.78 Å", "Sn": "4 Mn at 2.79 Å, 1 Sn at 2.98 Å and 4 Ba at 3.68 Å [1 more Ba at 4.40 Å]"}, "lowest_mixture_of_other_formulas": [{"formula": "BaSn2", "space_group": "P-3m1", "share_of_atoms": 0.6, "formation_energy_eV_per_atom": -0.696, "structure_is_from": "the Materials Project"}, {"formula": "Mn", "share_of_atoms": 0.4}], "energy_above_that_mixture_meV_per_atom": -19}, "notes_on_the_results": {"notes": ["The states at the Fermi level are averaged over about 0.1 eV. Its bands overlap so little that this average may be what gives it most of them, so they and the Sommerfeld coefficient are only rough.", "The formation energy is relative to bcc Ba, antiferromagnetic δ-Mn (lower in r²SCAN than its usual form) and grey Sn.", "The relaxed crystal is itself among the listed phases, one from the Materials Project, and the Materials Project or the COD lists a sample in its space group.", "It has no gap, as the valence and conduction bands overlap, by at least 0.12 eV.", "With spin–orbit coupling it has no gap, as the valence and conduction bands overlap by at least 0.05 eV. Without it there is none, as they overlap by at least 0.12 eV. The two overlaps come from different k-points, so a change in them needn't all be the coupling's."]}, "run_times": {"relaxation_and_ground_state": ["r²SCAN single point, 9 runs (spin-polarised): from 7 s (5 atoms, 75 k-points) to 29 s (5 atoms, 864 k-points) on 4 vCPUs, summing to 2.2 min.", "r²SCAN single point, 3 runs (10 atoms, spin-polarised, light settings): from 6 s (200 k-points) to 11 s (288 k-points) on 16 vCPUs (AMD EPYC), summing to 25 s.", "r²SCAN relaxation, 2 runs (5 atoms, spin-polarised): 14 s (288 k-points, 5 steps) and 25 s (256 k-points, 6 steps) on 4 vCPUs (AMD EPYC).", "r²SCAN relaxation (10 atoms, 128 k-points, spin-polarised, 5 steps): 15 s on 16 vCPUs (AMD EPYC).", "r²SCAN single point with band energies, 2 runs (5 atoms, 864 k-points, spin-polarised): 18 s (bands at 153 k-points) and 33 s (bands at 460 k-points) on 16 vCPUs (AMD EPYC).", "r²SCAN single point with band energies, 2 runs (5 atoms, 864 k-points, spin-polarised): 21 s (bands at 28 k-points) and 34 s (bands at 14 k-points) on 4 vCPUs (AMD EPYC).", "r²SCAN single point with density of states (5 atoms, 147 k-points, 1,176-point k-mesh for the density of states, spin-polarised): 31 s on 4 vCPUs (AMD EPYC).", "r²SCAN+SOC single point with density of states (5 atoms, 147 k-points, 1,176-point k-mesh for the density of states): 43 s on 16 vCPUs (AMD EPYC).", "r²SCAN+SOC single point with band energies (5 atoms, 147 k-points, bands at 10 k-points): 59 s on 4 vCPUs (AMD EPYC).", "Together these used 57 vCPU-minutes."]}}